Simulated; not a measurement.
{"formula": "Mg2SnO4", "space_group": "Imma", "property": "relaxed structure and formation energy", "method": {"name": "r²SCAN", "program": "dft", "known_error": "On oxides and halides in our tests, it missed measured formation enthalpies by 0.07 eV per atom and volumes by 1% on average. Its competing phases and elements may have used any of our builds. Put on one zero, their energies agreed within 0.13 meV per atom in nine of ten, but about one magnetic run in fifty ended in another state."}, "notes": ["A learned potential took the relaxation's first steps, and DFT finished it. No distortion of lower symmetry was looked for, except any that an order of spins or orbitals brings, so the crystal may be unstable against one.", "The values with spin–orbit coupling rest on a further run, with no atom moved. All the others leave it out.", "The hull is built from a list of measured and predicted phases of these elements, in the same method. Most of those were relaxed by a learned potential and then loosely by DFT, which in a few left the potential's cell as it was.", "A label such as Mg1 counts that element's sites, in the structure's order.", "The formation energy is relative to hcp Mg, grey Sn and O₂ molecules.", "The relaxed crystal is itself among the listed phases, one from the Materials Project.", "The gap in r²SCAN is typically 20 to 30% too narrow, by our tests."], "structure": {"cell": {"a": 6.046, "b": 6.216, "c": 8.596}, "sites": [["Mg", "4c", 0.25, 0.25, 0.25], ["Mg", "4e", 0, 0.25, 0.6371], ["Sn", "4a", 0, 0, 0], ["O", "8h", 0, 0.0181, 0.2357], ["O", "8i", 0.2334, 0.25, 0.0037]], "relaxed_in": "r²SCAN", "before_relaxation": {"source": "a calculated one from the Materials Project", "space_group": "Imma", "cell": {"a": 6.044, "b": 6.223, "c": 8.605}, "sites": [["Mg", "4c", 0.25, 0.25, 0.25], ["Mg", "4e", 0, 0.25, 0.6382], ["Sn", "4a", 0, 0, 0], ["O", "8h", 0, 0.0184, 0.2359], ["O", "8i", 0.2337, 0.25, 0.0034]]}}, "values": {"formation_energy_eV_per_atom": -2.501, "energy_above_hull_meV_per_atom": 10, "cohesive_energy_eV_per_atom": 5.08, "band_gap_eV": 3.46, "gap_is_direct": true, "least_direct_gap_eV": 3.46, "density_g_per_cm3": 4.76, "volume_Å3_per_atom": 11.54, "magnetic_order": "none", "formation_energy_with_spin_orbit_eV_per_atom": -2.498, "band_gap_with_spin_orbit_eV": 3.46, "least_direct_gap_with_spin_orbit_eV": 3.46, "dimensions_of_bonding": 3, "is_polar": false, "nearest_neighbours_Å": {"Mg–O": 1.99, "Sn–O": 2.03}, "neighbours": {"Mg1": "6 O (4 at 2.09 and 2 at 2.12 Å) [MgO₆ octahedron, angles 85 to 95°]", "Mg2": "4 O (2 at 1.99 and 2 at 2.02 Å) [MgO₄ tetrahedron, angles 106 to 113°]", "Sn": "6 O (2 at 2.03 and 4 at 2.10 Å) [SnO₆ octahedron, angles 84 to 96°]", "O1": "3 Mg (1 at 1.99 and 2 at 2.09 Å) and 1 Sn at 2.03 Å", "O2": "2 Mg at 2.02 and 2.12 Å and 2 Sn at 2.10 Å"}, "shortest_distances_of_other_pairs_Å": {"Mg–Mg": 3.02, "Mg–Sn": 3.05, "Sn–Sn": 3.11}, "lowest_mixture_of_other_formulas": [{"formula": "MgO", "space_group": "Fm-3m", "share_of_atoms": 0.571, "formation_energy_eV_per_atom": -2.973, "structure_is_from": "the Materials Project"}, {"formula": "SnO2", "space_group": "P4_2/mnm", "share_of_atoms": 0.429, "formation_energy_eV_per_atom": -1.869, "structure_is_from": "the Materials Project"}], "energy_above_that_mixture_meV_per_atom": -1}, "measured": ["Measured on Mg2SnO4 (Fd-3m): density 4.74 g/cm³.", "Measured on Mg2SnO4 (spinel, Fd-3m): density 4.864 g/cm³ (X-ray density)."], "notes_on_the_results": {"notes": ["Through its 6 O, Mg1 shares edges with 2 Mg and 4 Sn, and corners with 6 Mg (Mg–O–Mg 123 to 124°). Through its 4 O, Mg2 shares corners with 6 Mg (Mg–O–Mg 123 to 124°) and 6 Sn. Through its 6 O, Sn shares edges with 4 Mg and 2 Sn, and corners with 6 Mg.", "The crystal lies 10 meV per atom above another structure of this formula, one from Alexandria in space group P4_122. That structure has a formation energy of −2.511 eV per atom and 11.5 Å³ per atom, and is listed with 28 atoms in its primitive cell. On its own mesh of k-points, that structure's gap is 3.8 eV in r²SCAN.", "No moments survive from a start with parallel spins.", "The band gap is direct, at Γ. The valence bands are as high at the zone-boundary point k = (0, 0.5, 0.5), to within 0.01 eV. Here k is in the reciprocal axes of the conventional cell."]}, "run_times": {"relaxation_and_ground_state": ["The learned potential PET-MAD, first guess at the structure, which DFT may not use (14 atoms): 14 s on 4 vCPUs (Intel Xeon).", "r²SCAN single point, 3 runs (14 atoms): from 5 s (48 k-points) to 15 s (6×6×6 k-mesh) on 4 vCPUs, summing to 29 s.", "r²SCAN relaxation (14 atoms, 4×4×4 k-mesh, 5 steps): 19 s on 4 vCPUs (AMD EPYC 7R13).", "r²SCAN single point with band energies, 2 runs (14 atoms, 4×4×4 k-mesh): 6 s (bands at 20 k-points) and 19 s (bands at 92 k-points) on 4 vCPUs (Intel Xeon).", "r²SCAN+SOC single point with band energies (14 atoms, 48 k-points, bands at 11 k-points): 42 s on 4 vCPUs (AMD EPYC 7R13).", "Together these used 8.6 vCPU-minutes."]}}